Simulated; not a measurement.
{"formula": "V3Ga", "space_group": "Pm-3n", "property": "electric field gradients and quadrupole couplings", "method": {"name": "r²SCAN", "program": "dft", "known_error": "In our tests on 74 crystals, none a known magnet or with a U, 83 quadrupole couplings lay typically 10% from the measured ones, but small ones can be far off, and in four salts with nearly degenerate d orbitals Fe's Mössbauer splittings were mostly 1.6 to 3 times too large."}, "notes": ["The gradients are for atoms at rest. Vzz is the tensor's principal value of largest size. A coupling is the size of eQVzz/h, for the isotope's tabulated quadrupole moment Q (Stone, IAEA, INDC(NDS)-0833, 2021).", "The gradients are those of the magnetic state, whose order, uneven filling of the orbitals or slight distortion can give a site a gradient or an asymmetry that the structure's symmetry forbids. Where it makes a site's atoms differ, the largest is given. An NQR line leaves out the hyperfine field of that order, which would split it.", "The remaining notes are on the crystal's structure and ground state.", "A real form can lie above another if it is made at high pressure or temperature. DFT can also misrank two forms, as r²SCAN puts rutile above anatase, and hcp Co above bcc.", "r²SCAN can give a metal moments that are too large, or that the real one lacks, and can choose the wrong order."], "caution": "Some of these results are doubtful; see the notes after them.", "values": {"sites": {"V": {"Vzz_1e21_V_per_m2": -1.4, "asymmetry": 0.52, "Vzz_axis": "at 72° to its shortest bond (to V)", "isotope": "51V", "quadrupole_coupling_size_MHz": 1.76, "highest_NQR_line_MHz": 0.366}, "Ga": {"Vzz_1e21_V_per_m2": 1.04, "asymmetry": 0.0, "isotope": "69Ga", "quadrupole_coupling_size_MHz": 4.32, "highest_NQR_line_MHz": 2.16}}}, "structure": {"cell": {"a": 4.815}, "sites": [["V", "6c", 0.25, 0, 0.5], ["Ga", "2a", 0, 0, 0]], "relaxed_in": "r²SCAN", "starting_structure": "a calculated one from the Materials Project"}, "ground_state": {"method": "r²SCAN", "program": "dft", "energy_above_hull_meV_per_atom": 29, "magnetic_order": "antiferromagnetic"}, "notes_on_the_results": {"notes": ["By Löwdin's projections, V's d orbitals hold 3.96 electrons, and dxy + dx²−y² − (dxz + dyz)/2 − dz² is +0.03, with z along the axis of Vzz. These counts move charge from anions to cations, so they compare only between sites with like neighbours, and to about 0.03 electron. A positive imbalance makes Vzz more positive, but uneven p orbitals, which aren't counted, often outweigh it.", "At Ga, a coarser mesh of k-points may change the gradient by up to a quarter, or by 0.04 × 10²¹ V/m² where it is small.", "The remaining notes are on the crystal's structure and ground state.", "The crystal lies 29 meV per atom above another structure of this formula, one from our own calculations in space group Fm-3m.", "In its magnetic order, a distortion strains the crystal by up to 0.8% and shifts atoms by up to 0.05 Å, which is averaged out in the structure that is given."]}, "run_times": {"this_property": ["r²SCAN single point with electric field gradients, 2 runs (8 atoms, spin-polarised): 34 s (2,048 k-points) and 54 s (3,456 k-points) on 16 vCPUs (AMD EPYC).", "r²SCAN single point (8 atoms, 864 k-points, spin-polarised): 22 s on 16 vCPUs (AMD EPYC).", "Together these used 29 vCPU-minutes."]}}